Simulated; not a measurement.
{"property": "the equilibrium shape of a monolayer island, and the repulsion between steps, from series of vicinal faces", "crystal": "fcc Ir", "terrace": "(111)", "series": ["Steps on Ir(111), by the step's direction"], "method": "Plane-wave PAW DFT in VASP 6.6.1, in r²SCAN+rVV10, PBEsol, RPBE and LDA, with the dataset Ir (made for PBE), a cutoff of 400 eV and 0.3 eV of first-order Methfessel–Paxton smearing, from which the energies are extrapolated to none. In rVV10, b is 11.95. PBEsol relaxed the atoms, keeping their symmetry, until no force passed 0.010 eV/Å, with rough real-space projectors and 12 to 48 k-points in the whole zone. Each method's energy is a single point on that structure, stretched to the method's own bulk lattice, on 60 to 240 k-points in PBEsol and as dense a mesh in the others. Each slab's energy includes a small correction for the truncation of its Ewald sum. The runs have no spin. There is no spin–orbit, zero-point or thermal term. No reconstruction was tried, though some real faces and edges have one. The slabs are about 18 Å thick.", "definitions": "A step's energy is that of a vicinal face, which is a regular staircase of steps one layer high, less that of its terraces, from flat slabs, for each length of step. Where an edge can end in several ways the lowest counts. Elastic and dipolar forces between steps add a strength over the squared width to the lone step's energy. The fit takes that form. Its ± adds in quadrature its standard error, from few points, and its change when the terraces' energy comes from the two flat slabs of the nearest thicknesses in place of a line through all. It leaves out other errors that the points share. These terraces are narrow, and electronic interactions, which can have either sign, may outweigh that term, so a strength isn't resolved if it's within about three errors of zero, or if the energies change little more with the width than in the numerical checks. The ratios and the shape use each step's widest terraces, and not the fit. The shape is Wulff's construction for a large island one layer high at 0 K, from these directions alone. At real temperatures kinks round its corners.", "known_errors": "This method missed our check against eight ratios of step energies from measured island shapes, which are at finite temperature. r²SCAN+rVV10's median error was 14% (PBEsol 12%, LDA 10%, RPBE 21%), against our mark of 5%, and 15% for guessing that all steps are alike. It was within 7% on Cu(111), Cu(100), Al(111) and Pb(111), and 22% high on Pt(111). Those figures are for Al's first slabs, which were 18 Å thick. At 24 Å, with a denser k-mesh and wider smearing, r²SCAN+rVV10's ratio for Al(111) goes from 3% low to 7% low, which puts the wrong step lowest. In PBEsol tests, steps' energies on Cu(111), Cu(100), Ru(0001), Mo(110) and Ir(111) stayed within ±1.5% in slabs 16 to 24 Å thick. Al's were up to 17% higher at 18 Å than at 24 Å with a denser k-mesh and wider smearing. From 24 to 36 Å, four of Al's then stayed within ±3%. One on Ir(110) varied by ±9% from 18 to 30 Å, one on Pb(100) by ±10% from 18 to 24 Å, and one on Pb(111) by ±13% from 18 to 36 Å. On wide terraces of Cu and Ag, a k-mesh 1.7 times as dense each way moved them by 1 to 3%. So a ratio within about 5% of one isn't resolved.", "steps": {"the A step (close-packed, with a square microfacet)": {"vicinal_faces": ["(112)", "(335)", "(223)", "(557)"], "terraces'_widths_in_PBEsol_ang": [6.3, 8.6, 11.0, 13.3], "energies_meV_per_ang": {"r²SCAN+rVV10": [272.8, 265.6, 266.8, 270.3], "PBEsol": [272.2, 265.4, 265.9, 268.5], "RPBE": [221.5, 214.8, 216.2, 217.2], "LDA": [280.9, 274.0, 274.5, 277.2]}, "each_one's_largest_change_in_PBEsol_on_a_thinner_slab_or_a_coarser_k_mesh_meV_per_ang": [1.9, 1.8, 5.8, 9.4], "fitted_lone_step's_energy_meV_per_ang": {"r²SCAN+rVV10": "266.2 ± 3.4", "PBEsol": "264.7 ± 3.2", "RPBE": "214.2 ± 2.4", "LDA": "273.3 ± 3.4"}, "fitted_strength_of_repulsion_meV_ang": {"r²SCAN+rVV10": "202 ± 227", "PBEsol": "246 ± 189", "RPBE": "253 ± 163", "LDA": "250 ± 195"}, "sides_that_symmetry_makes_alike": 3, "share_of_the_island's_outline_percent": {"r²SCAN+rVV10": 40, "PBEsol": 41, "RPBE": 39, "LDA": 42}}, "the B step (close-packed, with a triangular microfacet)": {"vicinal_faces": ["(331)", "(221)", "(553)", "(775)"], "terraces'_widths_in_PBEsol_ang": [5.5, 7.8, 10.2, 14.9], "energies_meV_per_ang": {"r²SCAN+rVV10": [249.5, 240.7, 238.3, 237.4], "PBEsol": [252.9, 244.3, 241.8, 238.8], "RPBE": [199.7, 191.9, 189.8, 188.1], "LDA": [262.4, 254.0, 252.0, 249.3]}, "each_one's_largest_change_in_PBEsol_on_a_thinner_slab_or_a_coarser_k_mesh_meV_per_ang": [2.0, 2.7, 11.1, 12.9], "fitted_lone_step's_energy_meV_per_ang": {"r²SCAN+rVV10": "234.5 ± 1.2", "PBEsol": "236.7 ± 2.3", "RPBE": "185.8 ± 1.0", "LDA": "247.2 ± 2.4"}, "fitted_strength_of_repulsion_meV_ang": {"r²SCAN+rVV10": "438 ± 52", "PBEsol": "484 ± 58", "RPBE": "420 ± 37", "LDA": "449 ± 63"}, "sides_that_symmetry_makes_alike": 3, "share_of_the_island's_outline_percent": {"r²SCAN+rVV10": 60, "PBEsol": 59, "RPBE": 61, "LDA": 58}}, "the open step along [11-2]": {"vicinal_faces": ["(132)", "(243)", "(354)", "(465)"], "terraces'_widths_in_PBEsol_ang": [5.4, 8.1, 10.8, 13.6], "energies_meV_per_ang": {"r²SCAN+rVV10": [311.2, 295.3, 297.4, 298.9], "PBEsol": [315.6, 300.3, 301.1, 302.1], "RPBE": [255.9, 241.6, 242.8, 243.7], "LDA": [326.0, 310.5, 311.3, 312.4]}, "each_one's_largest_change_in_PBEsol_on_a_thinner_slab_or_a_coarser_k_mesh_meV_per_ang": [2.3, 4.5, 4.0, 7.5], "fitted_lone_step's_energy_meV_per_ang": {"r²SCAN+rVV10": "293.1 ± 3.8", "PBEsol": "296.6 ± 3.6", "RPBE": "238.6 ± 3.1", "LDA": "306.8 ± 3.7"}, "fitted_strength_of_repulsion_meV_ang": {"r²SCAN+rVV10": "486 ± 201", "PBEsol": "517 ± 168", "RPBE": "480 ± 164", "LDA": "522 ± 173"}, "sides_that_symmetry_makes_alike": 6, "share_of_the_island's_outline_percent": {"r²SCAN+rVV10": 0, "PBEsol": 0, "RPBE": 0, "LDA": 0}}}, "lowest_step": {"r²SCAN+rVV10": "the B step (close-packed, with a triangular microfacet)", "PBEsol": "the B step (close-packed, with a triangular microfacet)", "RPBE": "the B step (close-packed, with a triangular microfacet)", "LDA": "the B step (close-packed, with a triangular microfacet)"}, "ratios_of_energies_to_that_of_the B step (close-packed, with a triangular microfacet)": {"the A step (close-packed, with a square microfacet)": {"r²SCAN+rVV10": 1.14, "PBEsol": 1.12, "RPBE": 1.15, "LDA": 1.11}, "the open step along [11-2]": {"r²SCAN+rVV10": 1.26, "PBEsol": 1.26, "RPBE": 1.3, "LDA": 1.25}}, "island's_greatest_width_divided_by_its_least": {"r²SCAN+rVV10": 1.15, "PBEsol": 1.15, "RPBE": 1.15, "LDA": 1.15}, "bulk_lattices_ang": {"r²SCAN+rVV10": {"a": 3.848}, "PBEsol": {"a": 3.835}, "RPBE": {"a": 3.888}, "LDA": {"a": 3.826}}, "run_times": ["r²SCAN+rVV10 fit of a bulk lattice, in VASP (1 atoms): 113 s on 16 vCPUs (AMD EPYC).", "PBEsol fit of a bulk lattice, in VASP (1 atoms): 34 s on 16 vCPUs (AMD EPYC).", "RPBE fit of a bulk lattice, in VASP (1 atoms): 33 s on 16 vCPUs (AMD EPYC).", "LDA fit of a bulk lattice, in VASP (1 atoms): 56 s on 16 vCPUs (AMD EPYC).", "PBEsol relaxation of a slab, in VASP, 20 runs (4 to 30 atoms): 45 to 536 s each on 16 vCPUs (AMD EPYC, Intel Xeon).", "r²SCAN+rVV10 single point of a slab, in VASP, 20 runs (4 to 30 atoms): 92 to 3,471 s each on 16 vCPUs (AMD EPYC, Intel Xeon).", "PBEsol single point of a slab, in VASP, 28 runs (4 to 30 atoms): 43 to 1,558 s each on 16 vCPUs (AMD EPYC, Intel Xeon).", "RPBE single point of a slab, in VASP, 14 runs (4 to 30 atoms): 36 to 1,366 s each on 16 vCPUs (AMD EPYC, Intel Xeon).", "LDA single point of a slab, in VASP, 20 runs (4 to 30 atoms): 27 to 869 s each on 16 vCPUs (AMD EPYC, Intel Xeon).", "PBEsol relaxation of a slab, in VASP, 13 runs (33 to 81 atoms): 419 to 1,860 s each on 32 vCPUs (AMD EPYC, Intel Xeon).", "r²SCAN+rVV10 single point of a slab, in VASP, 13 runs (33 to 81 atoms): 600 to 11,631 s each on 32 vCPUs (AMD EPYC, Intel Xeon).", "PBEsol single point of a slab, in VASP, 24 runs (33 to 81 atoms): 289 to 8,756 s each on 32 vCPUs (AMD EPYC, Intel Xeon).", "RPBE single point of a slab, in VASP, 11 runs (33 to 81 atoms): 616 to 7,481 s each on 32 vCPUs (AMD EPYC, Intel Xeon).", "LDA single point of a slab, in VASP, 10 runs (33 to 81 atoms): 637 to 8,727 s each on 32 vCPUs (AMD EPYC, Intel Xeon)."]}